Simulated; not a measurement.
{"formula": "Ti3Ni4P4", "space_group": "Pm", "property": "plasma frequency and Fermi velocity", "method": {"name": "r²SCAN", "program": "The DFT code and BoltzTraP2 26.3.1", "known_error": "In our tests on 28 metals, its plasma frequencies missed the measured ones by 13% in the median and were mostly too high, most of all in the magnets Fe and FeSn, at 1.7 and 2.6 times the measured."}, "notes": ["BoltzTraP2 interpolated the bands from 1020 irreducible k-points. The sums over the Fermi surface are at 300 K, without spin–orbit coupling. The plasma frequency is Drude's, unscreened. All electrons are taken to have one mean free path λ, which isn't calculated. Correlations that make electrons heavier are left out."], "caution": "Some of these results are doubtful; see the notes after them.", "values": {"plasma_frequency_eV": 1.2, "rms_fermi_velocity_1e5_m_per_s": 1.85, "resistivity_times_mean_free_path_1e-16_ohm_m2": 69.9, "lowest_plasma_frequency_eV": 1.03, "highest_plasma_frequency_eV": 1.38, "resistivity_times_mean_free_path_along_best_axis_1e-16_ohm_m2": 55.4, "resistivity_times_mean_free_path_along_worst_axis_1e-16_ohm_m2": 98.3}, "structure": {"cell": {"a": 5.988, "b": 3.542, "c": 6.785, "beta": 90.17}, "sites": [["Ti", "1a", 0, 0, 0], ["Ti", "1a", 0.4955, 0, 0.85], ["Ti", "1b", 0.5505, 0.5, 0.4887], ["Ni", "1a", 0.3922, 0, 0.2319], ["Ni", "1a", 0.8859, 0, 0.6092], ["Ni", "1b", 0.1685, 0.5, 0.7271], ["Ni", "1b", 0.6647, 0.5, 0.1121], ["P", "1a", 0.2579, 0, 0.5403], ["P", "1a", 0.7781, 0, 0.2955], ["P", "1b", 0.2845, 0.5, 0.0544], ["P", "1b", 0.7908, 0.5, 0.7966]], "relaxed_in": "r²SCAN", "starting_structure": "a calculated one from the Open Quantum Materials Database"}, "ground_state": {"method": "r²SCAN", "program": "dft", "energy_above_hull_meV_per_atom": 0, "magnetic_order": "none"}, "notes_on_the_results": {"notes": ["The plasma frequency is 1.38 eV at 20° from [10−1], 1.16 along b and 1.03 at 13° from [101], with a root mean square of 1.20. On their own k-mesh, these sums have 0.21 states per eV and atom at the Fermi level.", "The resistivity times λ is 55.4 × 10⁻¹⁶ Ω m² at 18° from [10−1], 68.0 along b and 98.3 at 11° from [101], with a harmonic mean of 69.9.", "In this method it has few carriers, whose number rests on a slight overlap of the bands, so these figures are only rough."]}, "run_times": {"this_property": ["r²SCAN single point with band energies, 5 runs (11 atoms, 320 k-points): from 17 s (bands at 143 k-points) to 31 s (bands at 1,020 k-points) on 16 vCPUs (AMD EPYC), summing to 1.9 min.", "BoltzTraP2, band interpolation and Boltzmann transport, 3 runs (11 atoms, 4 bands): from 3 s (143 irreducible k-points) to 6 s (1,020 irreducible k-points) on 4 vCPUs (AMD EPYC), summing to 13 s.", "Together these used 30 vCPU-minutes."]}}